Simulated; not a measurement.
{"material": "amorphous SiO₂/largely crystalline HfO₂ with an oxide layer of 75% Lu and 25% Rb", "family": "dipole layers between amorphous silica and largely crystalline hafnia", "design": {"dopant": "Rb", "codopant": "Lu", "share": 75}, "added_cations_1e14_per_cm2": {"Lu": 5.44, "Rb": 1.81}, "method": "Learned potentials made this structure. NEP89 quenched the two films, and PET-MAD relaxed them, and then, with every mass set to 25 u, melted the middle of the stack at 5000 K, held it at 3200 K for 4.5 ps, cooled it to 1400 K in 9 ps and then to 100 K, and relaxed it. r²SCAN in our DFT code at 500 eV (PAW, Γ point, dipole correction) then relaxed it for up to 12 steps, towards 0.12 eV/Å. Atoms tagged 0 stayed where the potentials put them, and those tagged 2 moved as one body. The undoped stacks' and crystalline oxides' values were calculated beforehand in our DFT code, with the same PAW files. A threshold shift is the vacuum step of a blank, which is the same stack with a layer of HfO₂, less this stack's.", "check_against_measurements": {"summary": "This method missed its check against measured shifts twice. At first, against the stack with no layer, only three of La, Al, Y, Mg and Sc had the right sign, where four were asked. The blank was brought in after that, and Ti, Ta, Sr and three lanthanides were tried, the last with Y standing in for them in the melt. Differences between layers were then 0.32 V off (root mean square), where 0.25 was allowed and predicting no change gives 0.44. Against the blank, ten of the 11 shifts were too negative, and two of the three measured as positive weren't reproduced. The most negative shift was about twice the largest reported for it, and for the four new elements with negative measured shifts, differences were no better than predicting none. So the check supports a large change's direction, and not its size. Most measured doses are unknown, and two values are inferred from abstracts. The other elements, and the gap, thickness and energy, are unchecked.", "properties": {"threshold shift": {"bar": "missed, with differences between layers 0.32 V off, where 0.25 was allowed and predicting no change gives 0.44, and two of three measured positive shifts not reproduced", "least_change_taken_as_resolved": "0.75 V"}}}, "limits": "There is no silicon channel, gate metal or fixed charge, and the layer was put at the interface by hand. The potentials have no explicit long-range electrostatics. PET-MAD's energies favour large dipoles more than r²SCAN's do, so it probably exaggerates differences between layers. The slab's free faces can set its gap. The melt's height is fixed by an assumed volume for each oxide, which the added thickness mostly repeats.", "zero_of_the_shifts": "The blank only adds HfO₂ to HfO₂, which should shift nothing, yet its vacuum step lies 0.26 ± 0.05 V from that of the stack with no layer, for an unknown cause. So the zero of these shifts is unsure by about that much, and those from the blank were mostly more negative than the measured ones.", "cells": 127, "threshold_shift_V": {"mean": -0.663, "standard_error": 0.092}, "added_thickness_angstrom": {"mean": 2.591, "standard_error": 0.025}, "slab_gap_r2SCAN_plus_HSE06_opening_eV": {"mean": 4.808, "standard_error": 0.061}, "energy_per_cation_from_crystalline_oxide_eV": {"mean": -0.439, "standard_error": 0.033}, "single_cells_shifts_V": [0.88, -1.6, 0.22, -0.19, -0.96, -1.73, 0.1, -1.51, 1.22, -1.1, -1.29, -0.79, -0.73, -0.41, -1.33, -0.12, -1.84, -0.65, 0.55, 0.03, -1.81, -0.88, -0.79, -0.21, -2.66, 0.87, -1.8, -0.27, -0.89, -0.54, -1.08, -1.1, -0.72, 0.82, 1.25, 0.02, 0.13, 0.42, -0.73, -0.96, -1.08, -2.21, -1.48, -1.77, -0.85, 1.03, 0.63, 1.19, -0.45, -1.78, -1.48, -1.21, -0.19, -0.71, 0.35, -0.89, 0.45, 0.37, -2.43, -1.46, -0.44, -1.03, -1.72, -0.53, -0.22, -0.26, -1.56, 0.52, -1.36, -2.14, 1.14, 2.41, 0.47, 0.77, -3.16, -1.42, -0.82, -1.87, -0.88, -0.33, 0.03, -0.97, -2.59, -1.26, 0.08, 1.3, -0.12, -0.49, -2.24, 0.31, -4.19, -0.84, 0.32, 1.05, 0.57, -1.8, -0.74, -1.83, 0.56, -1.94, -0.92, -1.29, -1.01, -0.77, 0.05, -1.07, -1.26, -2.04, -1.31, -1.47, -0.6, -1.46, 0.82, -1.09, -0.72, -1.51, -0.54, -0.83, -0.69, -0.59, 0.39, 0.33, -2.09, -0.51, -0.68, 0.42, -0.34], "report": "Means over 127 cells, each ± its standard error. Learned potentials melted, quenched and relaxed them, and r²SCAN relaxed their middles further.\nLeft out: 1 because the gap was under 0.2 eV.\nThreshold shift from the blank: −0.66 ± 0.09 V. Single cells scatter by 1.04 V, with quartiles of −1.34, −0.73 and +0.06 V.\nThat is a dipole of −0.24 ± 0.03 D for each added cation, counted positive where the hafnia's side is positive.\nFrom the stack with no layer, the shift would be −0.40 ± 0.09 V. The check against measurements didn't settle which zero is better.\nFormal ionic charges on the same atoms, with no electronic screening, would give −0.56 ± 0.31 V from the blank.\nIn 4 of the cells, HSE06 at fixed atoms moves the shift by +0.03 ± 0.01 V. That isn't included.\nNo measured shift was compared for Lu.\nNo measured shift was compared for Rb.\nLu: effective coordination number 5.1, with Lu–O bonds of 2.19 Å. Of its oxygens, 45% also bind Si and 60% Hf. Its depths have a standard deviation of 2.0 Å.\nRb: effective coordination number 6.4, with Rb–O bonds of 3.00 Å. Of its oxygens, 70% also bind Si and 36% Hf. Its depths have a standard deviation of 2.1 Å.\nAgainst the stack with no layer, Si–O–Si bridges change by −2.0 ± 0.2 a cell, and oxygens on just one Si by +4.0 ± 0.4. Against the blank, whose HfO₂ itself opens about two bridges, they change by +0.1 ± 0.2 and −0.1 ± 0.3.\nThickness added to the stack with no layer: +2.59 ± 0.03 Å. The melt was held 2.62 Å taller, by an assumed 36.0 Å³ for each added cation with its oxygen, so this thickness mostly repeats an input.\nGap of the whole slab: 4.81 ± 0.06 eV, against 5.09 in the blank. It is r²SCAN's mean of 3.73 eV, plus the 1.08 eV that HSE06 adds in 4 of the cells.\nIn r²SCAN the highest filled state lies 91% on O, 5% on Lu, with 24% in the two unmelted outer layers. In r²SCAN the lowest empty state lies 50% on O, 36% on Hf, 8% on Si, with 60% in the two unmelted outer layers. A state's shares are as our DFT code divides it among the atoms, and another division would give other shares.\nEnergy to take in a cation from Lu₂O₃ (space group 206, relaxed in r²SCAN in VASP) and Rb₂O (space group 225, relaxed in r²SCAN in VASP): −0.44 ± 0.03 eV. It includes what the fast quench leaves in the glass.\nr²SCAN's root mean square force on the melted atoms was 0.24 eV/Å before it relaxed them. The largest force left in a cell has a median of 0.10 eV/Å, and is at most 1.63.", "run_times": ["melt and quench of 2 cells with the learned potential PET-MAD, 64 runs (162 atoms): 2,003 to 5,338 s each on 4 vCPUs (AMD EPYC, Intel Xeon).", "r²SCAN relaxation in our DFT code, 128 runs (162 atoms): 145 to 901 s each on 16 vCPUs (AMD EPYC, Intel Xeon).", "HSE06 single point in our DFT code, 4 runs (162 atoms): 586 to 920 s each on 16 vCPUs (AMD EPYC, Intel Xeon)."]}